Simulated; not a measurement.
{"formula": "C15H18N2O2", "space_group": "P1", "property": "band gap", "method": {"name": "HSE06, without phonons or spin–orbit coupling, but for the values that name the coupling", "program": "dft", "known_error": ""}, "notes": ["Coordinates of k are in the reciprocal axes of the conventional cell."], "structure": {"cell": {"a": 6.179, "b": 9.42, "c": 11.984, "alpha": 71.82, "beta": 76.97, "gamma": 79.6}, "sites": [["C", "1a", 0, 0, 0], ["C", "1a", -0.0063, 0.6775, 0.3374], ["C", "1a", -0.0002, 0.7884, 0.2339], ["C", "1a", 0.0609, 0.1346, 0.2952], ["C", "1a", 0.0821, 0.5593, 0.9933], ["C", "1a", 0.1277, 0.6347, 0.8706], ["C", "1a", 0.1581, 0.5543, 0.5183], ["C", "1a", 0.1799, 0.5894, 0.3938], ["C", "1a", 0.2065, 0.9532, 0.0569], ["C", "1a", 0.221, 0.0884, 0.4769], ["C", "1a", 0.2528, 0.3341, 0.1424], ["C", "1a", 0.2603, 0.4595, 0.0487], ["C", "1a", 0.2679, 0.0735, 0.3492], ["C", "1a", 0.3306, 0.4698, 0.5757], ["C", "1a", 0.3765, 0.5317, 0.3295], ["C", "1a", 0.3471, 0.0423, 0.6692], ["C", "1a", 0.4168, 0.024, 0.5437], ["C", "1a", 0.468, 0.2648, 0.1833], ["C", "1a", 0.4976, 0.8596, 0.5481], ["C", "1a", 0.5257, 0.4144, 0.5105], ["C", "1a", 0.546, 0.4438, 0.3877], ["C", "1a", 0.7032, 0.6849, 0.0003], ["C", "1a", 0.7468, 0.7519, 0.8779], ["C", "1a", 0.7565, 0.1619, 0.784], ["C", "1a", 0.7739, 0.4023, 0.8264], ["C", "1a", 0.7748, 0.2329, 0.8789], ["C", "1a", 0.7859, 0.8559, 0.1917], ["C", "1a", 0.8681, 0.5893, 0.0577], ["C", "1a", 0.9609, 0.728, 0.8132], ["C", "1a", 0.984, 0.1687, 0.9344], ["H", "1a", 0.0252, 0.9362, 0.9341], ["H", "1a", 0.0046, 0.596, 0.5691], ["H", "1a", 0.1341, 0.187, 0.8655], ["H", "1a", 0.0743, 0.0304, 0.5255], ["H", "1a", 0.1765, 0.208, 0.4729], ["H", "1a", 0.2951, 0.6167, 0.8205], ["H", "1a", 0.2135, 0.9737, 0.7211], ["H", "1a", 0.3378, 0.8251, 0.2008], ["H", "1a", 0.2865, 0.1594, 0.6666], ["H", "1a", 0.2984, 0.9537, 0.3541], ["H", "1a", 0.312, 0.4459, 0.6718], ["H", "1a", 0.3937, 0.5525, 0.2339], ["H", "1a", 0.3608, 0.7898, 0.5888], ["H", "1a", 0.4294, 0.4861, 0.0093], ["H", "1a", 0.4876, 0.0083, 0.7165], ["H", "1a", 0.5563, 0.0901, 0.4974], ["H", "1a", 0.5657, 0.8441, 0.4598], ["H", "1a", 0.5391, 0.7077, 0.0514], ["H", "1a", 0.6148, 0.1033, 0.3039], ["H", "1a", 0.6294, 0.8158, 0.6018], ["H", "1a", 0.597, 0.2043, 0.7538], ["H", "1a", 0.6146, 0.8235, 0.834], ["H", "1a", 0.6268, 0.2138, 0.9494], ["H", "1a", 0.6274, 0.4525, 0.7844], ["H", "1a", 0.6597, 0.3469, 0.5553], ["H", "1a", 0.6948, 0.3969, 0.3372], ["H", "1a", 0.6496, -0.0078, 0.0554], ["H", "1a", 0.7631, 0.0397, 0.8174], ["H", "1a", 0.7732, 0.4555, 0.8951], ["H", "1a", 0.8261, 0.6554, 0.3847], ["H", "1a", 0.8318, 0.54, 0.1534], ["H", "1a", 0.8914, 0.1892, 0.7068], ["H", "1a", 0.9226, 0.4284, 0.7577], ["H", "1a", 0.915, 0.2945, 0.1702], ["H", "1a", 0.9899, 0.2298, 0.9974], ["H", "1a", 0.9972, 0.7821, 0.7179], ["O", "1a", 0.3819, 0.0064, 0.004], ["O", "1a", 0.6043, 0.8155, 0.2519], ["O", "1a", 0.644, 0.3206, 0.1317], ["O", "1a", 0.8922, 0.0699, 0.3386], ["N", "1a", 0.0636, 0.262, 0.2025], ["N", "1a", 0.1935, 0.8496, 0.1653], ["N", "1a", 0.4631, 0.1432, 0.2775], ["N", "1a", 0.7978, 0.9618, 0.0864]], "relaxed_in": "r²SCAN+rVV10", "starting_structure": "a measured one from the Crystallography Open Database"}, "values": {"band_gap_eV": 3.6, "gap_type": "direct", "valence_top_at": "Γ", "conduction_bottom_at": "Γ", "least_direct_gap_eV": 3.6, "band_gap_with_spin_orbit_eV": 3.6}, "ground_state": {"method": "r²SCAN+rVV10", "program": "dft", "energy_above_hull_meV_per_atom": 137, "band_gap_eV": 2.87, "magnetic_order": "none"}, "notes_on_the_results": {"notes": ["The valence bands are as high at the zone-boundary point k = (0, 0.5, 0), to within 0.01 eV.", "Spin–orbit coupling doesn't change the gap in r²SCAN on this structure, and so is taken not to change HSE06's.", "The remaining notes are on the crystal's structure and ground state.", "Its volume ends 8% smaller than in the measured structure from which it began. The calculation leaves out thermal and zero-point expansion."]}, "run_times": {"this_property": ["HSE06 single point with band energies (74 atoms, 16 k-points, bands at 5 k-points): 41 s on 32 vCPUs (AMD EPYC).", "r²SCAN single point, 2 runs (74 atoms): 14 s (16 k-points) and 32 s (72 k-points) on 16 vCPUs (AMD EPYC).", "r²SCAN single point with band energies, 2 runs (74 atoms, 16 k-points): 32 s (bands at 30 k-points) and 42 s (bands at 81 k-points) on 16 vCPUs.", "r²SCAN+SOC single point with band energies (74 atoms, 16 k-points, with a search for the band edges over many further k-points): 2.3 min on 16 vCPUs (AMD EPYC).", "Together these used 91 vCPU-minutes.", "Of these, the runs added for a study of the band edges with spin–orbit coupling (methods run: r²SCAN, r²SCAN+SOC) used 69 vCPU-minutes.", "A calculation may also rest on runs that weren't added for it."]}}